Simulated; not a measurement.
{"formula": "Rb2ReO2F4", "space_group": "C2/m", "property": "band gap", "method": {"name": "HSE06, without phonons or spin–orbit coupling", "program": "dft", "known_error": "In our one test on a magnet of a 4d or 5d metal HSE06's gap was about 2 eV wider than the measured one, and in 44 magnetic insulators of 3d metals it missed by 0.7 eV on average."}, "notes": ["Whether the gap is direct is judged in the zone of the magnetic cell, which is twice as large as the crystal's primitive cell and folds its bands.", "Excitations within a partly filled d shell can absorb light far below this gap.", "Spin–orbit coupling, which is left out, may change this gap.", "An atomic sphere holds only a third to three quarters of a 4d or 5d ion's spin.", "The remaining notes are on the crystal's structure and ground state.", "The magnetic orders were compared without spin–orbit coupling, which is strong on Re, and can change which is lowest.", "r²SCAN can choose the wrong magnetic order, or give one to a crystal that really has none."], "structure": {"cell": {"a": 10.334, "b": 6.008, "c": 4.795, "beta": 91.27}, "sites": [["Rb", "4i", 0.3306, 0, 0.6978], ["Re", "2a", 0, 0, 0], ["O", "4i", 0.1417, 0, 0.2137], ["F", "8j", 0.0754, 0.2374, 0.7772]], "relaxed_in": "r²SCAN", "starting_structure": "a calculated one, made by putting other elements into a structure from the Materials Project or the Crystallography Open Database and relaxing it with the learned potential PET-OMat"}, "values": {"band_gap_eV": 3.4, "gap_type": "direct", "least_direct_gap_eV": 3.4, "band_gap_with_spin_orbit_eV": null, "sizes_of_the_largest_moments_within_atomic_spheres_μB": {"Re": 0.44}}, "ground_state": {"method": "r²SCAN", "program": "dft", "energy_above_hull_meV_per_atom": 35, "band_gap_eV": 1.95, "band_gap_with_spin_orbit_eV": 1.85, "magnetic_order": "antiferromagnetic"}, "notes_on_the_results": {"notes": ["HSE06 with spin–orbit coupling isn't set up here for magnets. The change that the coupling makes in r²SCAN would leave a gap of 3.30 eV, but what it does to this partly filled shell there needn't hold in HSE06.", "The remaining notes are on the crystal's structure and ground state.", "The crystal lies 35 meV per atom above another structure of this formula, one built by analogy with a form of Rb₂MoO₂F₄, in space group Cmc2_1."]}, "run_times": {"this_property": ["HSE06 single point with band energies (18 atoms, 24 k-points, bands at 6 k-points, spin-polarised): 91 s on 16 vCPUs (Intel Xeon)."]}}